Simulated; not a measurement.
{"formula": "Al2O3", "space_group": "R-3c", "property": "point defect", "of": {"defect": "interstitial Fe"}, "method": {"name": "r²SCAN supercell at one k-point, searched from several starting structures in PBEsol, corrected for its size, and set against HSE06's band edges, with the energies of the states that are stable or nearly so from a larger supercell of 190 atoms", "program": "VASP 6.6.1, with our DFT code for the band edges and the permittivity, and pydefect 0.10.1 for the correction", "known_error": "Twenty-nine levels of Ti to Cu, nearly all in tetrahedral semiconductors, were 0.2 eV from measured ones on average, but both in gaps of over 3.5 eV were 0.8 too high; formation energies were 0.5 eV off for Schottky and Frenkel pairs, nearly all in halides, and a like calculation of neutral oxygen vacancies was 0.8 eV off; those tests had no larger supercell."}, "notes": ["Charges from +4 to −4 were calculated, in a supercell of 80 atoms whose images lie 9.5 Å apart. There, at one mean-value k-point, away from Γ, VASP relaxed 38 defect structures with PBEsol, and then, with r²SCAN, the best at each charge that the defect held. A relaxation stops, often at its first step in the second functional, once it is predicted to gain under 4 meV more in the first or 8 meV in the second, and that gain is counted. One that runs out of steps may have up to 50 meV left. The size correction (after Kumagai and Oba) uses a static permittivity of 9.3 to 11.3 by axis.", "Where Fe has a partly filled d or f shell, its levels are less sure, since r²SCAN misplaces such a shell.", "The remaining notes are on the crystal's structure and ground state.", "The gap in r²SCAN is typically 20 to 30% too narrow, by our tests."], "structure": {"cell": {"a": 4.759, "c": 12.995}, "sites": [["Al", "12c", 0, 0, 0.1481], ["O", "18e", 0.3064, 0, 0.25]], "relaxed_in": "r²SCAN", "starting_structure": "a measured one from the Crystallography Open Database"}, "values": {"host_band_gap_eV": 8.09, "stable_charges": [4, 3, 2, 1, 0, -2], "further_charges_may_be_stable": true, "transition_levels": [{"charges": "+4/+3", "above_valence_band_eV": 0.56, "below_conduction_band_eV": 7.53}, {"charges": "+3/+2", "above_valence_band_eV": 2.08, "below_conduction_band_eV": 6.01}, {"charges": "+2/+1", "above_valence_band_eV": 4.96, "below_conduction_band_eV": 3.14}, {"charges": "+1/0", "above_valence_band_eV": 6.53, "below_conduction_band_eV": 1.56}, {"charges": "0/-2", "above_valence_band_eV": 7.66, "below_conduction_band_eV": 0.43}], "formation_energy_with_fermi_level_at_valence_band_top_eV": {"+4": -5.16, "+3": -4.59, "+2": -2.51, "+1": 2.45, "0": 8.98, "-1": 17.33, "-2": 24.3, "-3": 33.1, "-4": 41.35}, "formation_energy_with_fermi_level_in_mid_gap_eV": 5.58, "growth_for_these_energies": {"favours_the_defect": "most", "chemical_potentials_from_elements_at_0_K_eV": {"Fe": 0.0}, "in_equilibrium_with": ["elemental Fe"]}, "unpaired_electrons": {"+4": 2, "+3": 1, "+2": 0, "+1": 3, "0": 2, "-2": 2}, "capture_of_a_carrier": {"charge_before": 3, "captures": "electron", "zero_phonon_line_eV": 6.01, "relaxation_energy_eV": 1.1, "mean_phonon_energy_meV": 91, "huang_rhys_factor": 12.0, "classical_barrier_to_nonradiative_capture_eV": 5.5, "emission_peak_if_radiative_eV": 4.91, "emission_width_at_300_K_eV": 0.77}}, "ground_state": {"method": "r²SCAN", "program": "our DFT code", "energy_above_hull_meV_per_atom": 0, "magnetic_order": "none"}, "notes_on_the_results": {"notes": ["Aligned by the mean electrostatic potential, HSE06's valence-band top lies 0.89 eV below r²SCAN's, and its conduction-band bottom 0.05 eV above r²SCAN's, whose gap is 7.16 eV with the supercell's settings. Unless it is said below, a deep level stays put while those edges move, so its depth changes by that edge's shift.", "With r²SCAN, VASP also relaxed the states that are stable or nearly so in a larger supercell, of 190 atoms whose images lie 12.7 Å apart, and corrected them likewise. That changed their energies by −0.13 eV at +4, −0.06 eV at +3, −0.01 eV at +2, −0.03 eV at +1, −0.06 eV at 0, −0.10 eV at −1 and −0.22 eV at −2. The results include those changes, while the structures, the relaxation that follows a capture and any other state's energy are the first cell's. Counting from the valence-band top, the first cell alone gave (+4/+3) at 0.48 eV; (+3/+2) at 2.04 eV; (+2/+1) at 4.97 eV; (+1/0) at 6.57 eV; (0/−2) at 7.74 eV.", "The level (0/−2) takes more than one electron at once (negative U), and there the charge −1 lies 0.69 eV higher.", "At a charge of +2, it has 6 O at 1.95 Å and 2 Al at 2.22 Å. At a charge of +1, with three unpaired electrons and 91% of the atoms' spin on one Fe, it has 6 O at 2.06 Å and 2 Al at 2.19 Å. At a charge of +3, with one unpaired electron and 93% of the atoms' spin on one Fe, it has 6 O at 1.90 Å and 2 Al at 2.26 Å. At a charge of +4, with two unpaired electrons and 89% of the atoms' spin on one Fe, it has 6 O at 1.86 Å. At a charge of 0, with two unpaired electrons and 91% of the atoms' spin on one Fe, it has 6 O at 2.11 to 2.14 Å and 2 Al at 2.12 Å.", "At a charge of +3 the defect can capture an electron from the conduction-band bottom, which frees 6.01 eV. The atoms then move, by 0.9 amu^½ Å in mass-weighted distance, and give 1.10 eV to phonons, so the emission peaks at 4.91 eV. Of that relaxation, 0.50 eV is the correction for the cell's size, mostly for the ions' polarisation beyond it. The motion and its forces are only those within the cell. By the forces that set off that motion, the phonons' mean energy is 91 meV, and so the Huang–Rhys factor is 12. That makes the band 0.75 eV wide at half its height in the cold, and 0.77 eV at 300 K. The two states' parabolas cross 5.5 eV up, which is the classical barrier to capture without light. Any error in HSE06's gap passes into these energies. Stiff modes rule the phonons' mean energy, so the Huang–Rhys factor is a lower bound. This isn't the light of a transition within Fe's own d or f shells, which wasn't calculated. In our tests in GaN, this method's emission peaks were 0.15 to 0.9 eV too low.", "With the Fermi level less than 1.53 eV above the valence-band top its energy is below zero, so it would form until it had pushed the Fermi level back.", "The size correction reaches 4.1 eV in the first supercell, so the energy at a charge of +4, +3 and −4 is less sure. The level (+4/+3) lies inside r²SCAN's own valence band, and would leave the gap if it moved with that edge to HSE06's. By this method, the last hole at a charge of +4 is bound hardly more deeply, if at all, than one that traps itself in the perfect crystal, which gains 0.81 eV with its self-interaction avoided. So it may belong or pass to the host, and that charge may not be stable. Its structure at a charge of −2 isn't described here, and may differ by bonds that are broken or made. No charge more positive than +4 was calculated, though it may reach one, so a level may be missing, and the formation energy too high. Only its likeliest places were calculated, so a lower one may have been missed. Only the nearest neighbours are listed, so longer bonds may be left out. HSE06 often makes so wide a gap too narrow, by a few tenths of an eV or, in the widest, by over 2 eV, so levels may lie further from one edge or both than is given, and one just inside the true gap may be missed. The edges' error also passes into the formation energies of charged states, and of those with a shallow or localised carrier.", "The functionals r²SCAN and HSE06 agree that this defect can turn positive (a donor level) or negative (an acceptor level), and that it is stable at a charge of +4, +3, +2, +1, 0 and −2. A level counts here however deep it is, and needn't dope the crystal. Further charges may be stable in r²SCAN. Of the levels that can be compared, (+4/+3) differs most: r²SCAN and HSE06 put it 7% and 0% of the way up their gaps, and differ by 7% of the gap. These results aren't independent: the hybrid starts from r²SCAN's structures and spins and tries no other charge, and r²SCAN takes HSE06's band edges. The defect wasn't calculated in DD-RSH-CAM.", "Across a series of dopants between the atoms in this crystal, r²SCAN, HSE06 and DD-RSH-CAM agree on the trend of the levels that all three give as values. Among 8 dopants, 30 pairs of those levels have the same charges and lie at least 5% of the gap apart in some functional, and all three put 30 of these pairs in the same order. That leaves out any level that one of them doesn't settle, on which they may agree less. On whether a dopant can turn positive, negative, both or neither anywhere in the gap, they agree for 8 of the 8 whose stable charges all three give."]}, "run_times": {"this_property": ["Our DFT code, r²SCAN single point (10 atoms, 100 k-points): 6 s on 4 vCPUs (Intel Xeon).", "Our DFT code, HSE06 single point with band energies (10 atoms, 4×4×4 k-mesh, bands at 1 k-point): 9 s on 16 vCPUs (AMD EPYC).", "Our DFT code, r²SCAN single point with band energies (10 atoms, 6×6×6 k-mesh, bands at 4 k-points): 5 s on 4 vCPUs (Intel Xeon).", "Our DFT code, r²SCAN DFPT Γ-point phonons, permittivity and Born charges with their ground state (10 atoms, 100 k-points, further k-points of its own for the field's response): 9 s on 16 vCPUs (AMD EPYC).", "pydefect, finite-size charge corrections, 53 runs: 2 to 3 s each on 4 vCPUs (AMD EPYC), summing to 2.1 min.", "Its runs, timed or not, include those on the perfect crystal, and any on an element, but not those behind its hull of competing phases."]}}